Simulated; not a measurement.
{"formula": "Sc2SbS", "space_group": "Pnma", "property": "vacancy", "of": {"defect": "Sc vacancy", "site": ["Sc", "4c", 0.1611, 0.25, 0.2432], "charge": 0}, "method": {"name": "r²SCAN supercell, relaxed in a fixed cell", "program": "dft", "known_error": "In 25 pure metals the vacancy's energy was 0.3 eV from the measured one on average and up to 1.1 eV off; no alloy or metallic compound was checked, and of magnetic compounds only two oxides, whose O vacancies were 0.3 and 0.9 eV too high."}, "notes": ["It is in a supercell of 64 atoms that repeats every 10.4 Å.", "In the compound the chemical potential of Sc is at most its element's, and wherever it is lower, the vacancy costs less by as much.", "An element's sites are numbered in the order in which the structure lists them.", "The values leave out spin–orbit coupling."], "structure": {"cell": {"a": 6.696, "b": 3.995, "c": 13.206}, "sites": [["Sc", "4c", 0.1611, 0.25, 0.2432], ["Sc", "4c", 0.2381, 0.25, 0.5052], ["Sb", "4c", 0.0932, 0.25, 0.8586], ["S", "4c", 0.4185, 0.25, 0.1033]], "relaxed_in": "r²SCAN", "starting_structure": "a calculated one from the Open Quantum Materials Database"}, "values": {"formation_energy_with_its_atom_put_in_its_element_eV": 2.21, "the_same_with_no_atom_moved_eV": 2.36, "element_as": "hcp Sc (space group P6_3/mmc, ferromagnetic in r²SCAN, unlike the real metal; the moments lower that metal by about 40 meV per Sc atom)", "change_of_net_moment_muB": 0.0}, "ground_state": {"method": "r²SCAN", "program": "dft", "energy_above_hull_meV_per_atom": 0, "magnetic_order": "none"}, "notes_on_the_results": {"notes": ["Of the sites that DFT relaxed, the cheapest is Sc1.", "Relaxing moves the nearest atoms: 2 S by under 0.01 Å on average; 4 Sb by 0.01 Å outwards on average.", "A learned potential (PET-OMat) gave DFT its first guesses, and found no other low minimum by pushing the atoms around this vacancy. Also relaxed: Sc2, 0.27 eV higher (its largest move is Sc's 0.10 Å). That comparison is only on the relaxation's coarser k-points."]}, "run_times": {"this_property": ["The learned potential PET-OMat, relaxations of a supercell with a vacancy (63 atoms, 2 defect positions): 27 s on 16 vCPUs (AMD EPYC).", "r²SCAN relaxation in a fixed cell, 3 runs (16 k-points): from 46 s (64 atoms, 4 steps) to 62 s (63 atoms, 5 steps) on 16 vCPUs (AMD EPYC), summing to 2.8 min.", "r²SCAN single point, 7 runs (63 atoms): from 36 s (16 k-points) to 2.8 min (108 k-points) on 16 vCPUs, summing to 9.5 min.", "r²SCAN single point, 2 runs (16 atoms): 20 s (64 k-points) and 70 s (432 k-points) on 4 vCPUs (Intel Xeon).", "Together these used 3.5 vCPU-hours.", "Its runs, timed or not, include those on the perfect crystal, but not any shared ones behind its element's energy."]}}